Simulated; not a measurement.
{"formula": "Y2MgS3", "space_group": "I4/mmm", "property": "band gap", "method": {"name": "HSE06, without phonons or spin–orbit coupling", "program": "dft", "known_error": "In our tests HSE06 closed several narrow gaps, of up to 0.3 eV, and an optical one of 0.75 eV. A zero can also be false where the real crystal has a lower symmetry."}, "notes": ["The calculation keeps the crystal's symmetry, so it could miss a gap that needs orbitals or charges to order, or atoms to pair."], "caution": "The crystal's structure or ground state is in some doubt; see the notes after the results.", "structure": {"cell": {"a": 3.835, "c": 16.479}, "sites": [["Y", "4e", 0, 0, 0.3266], ["Mg", "2a", 0, 0, 0], ["S", "2b", 0, 0, 0.5], ["S", "4e", 0, 0, 0.1564]], "relaxed_in": "r²SCAN", "starting_structure": "a calculated one from the Alexandria database"}, "values": {"band_gap_eV": 0.0}, "ground_state": {"method": "r²SCAN", "program": "dft", "energy_above_hull_meV_per_atom": 53, "band_gap_eV": 0.0, "magnetic_order": "none"}, "notes_on_the_results": {"notes": ["The remaining notes are on the crystal's structure and ground state.", "Another structure of this formula, one from OQMD in space group P-3m1, lies 13 meV per atom below the crystal."]}, "run_times": {"this_property": ["HSE06 single point with band energies (6 atoms, 147 k-points, bands at 6 k-points): 19 s on 16 vCPUs (Intel Xeon)."]}}